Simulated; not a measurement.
{"formula": "SrP2O6", "space_group": "P2_1/c", "property": "electric field gradients and quadrupole couplings", "method": {"name": "r²SCAN", "program": "dft", "known_error": "In our tests on 74 crystals, 83 quadrupole couplings of various elements lay typically 10% from the measured ones, and within 25% four times in five, though small ones can be far off."}, "notes": ["The gradients are for atoms at rest. Vzz is the tensor's principal value of largest size. A coupling is the size of eQVzz/h, for the isotope's tabulated quadrupole moment Q (Stone, IAEA, INDC(NDS)-0833, 2021). A site's number counts its element's sites in the structure's order.", "The remaining notes are on the crystal's structure and ground state.", "The gap in r²SCAN is typically 20 to 30% too narrow, by our tests."], "values": {"sites": {"Sr1": {"Vzz_1e21_V_per_m2": 5.63, "asymmetry": 0.14, "isotope": "87Sr", "quadrupole_coupling_size_MHz": 41.5, "highest_NQR_line_MHz": 6.91}, "Sr2": {"Vzz_1e21_V_per_m2": 5.09, "asymmetry": 0.62, "isotope": "87Sr", "quadrupole_coupling_size_MHz": 37.6, "highest_NQR_line_MHz": 6.06}, "P1": {"Vzz_1e21_V_per_m2": -7.62, "asymmetry": 0.64}, "P2": {"Vzz_1e21_V_per_m2": -7.14, "asymmetry": 0.55}, "P3": {"Vzz_1e21_V_per_m2": -6.39, "asymmetry": 0.57}, "P4": {"Vzz_1e21_V_per_m2": -7.55, "asymmetry": 0.69}, "O1": {"Vzz_1e21_V_per_m2": 7.72, "asymmetry": 0.14, "Vzz_axis": "towards a neighbouring P", "isotope": "17O", "quadrupole_coupling_size_MHz": 4.78, "highest_NQR_line_MHz": 1.43}, "O2": {"Vzz_1e21_V_per_m2": 14.3, "asymmetry": 0.23, "Vzz_axis": "at 19° to its shortest bond (to P)", "isotope": "17O", "quadrupole_coupling_size_MHz": 8.82, "highest_NQR_line_MHz": 2.62}, "O3": {"Vzz_1e21_V_per_m2": 8.22, "asymmetry": 0.15, "Vzz_axis": "towards a neighbouring P", "isotope": "17O", "quadrupole_coupling_size_MHz": 5.09, "highest_NQR_line_MHz": 1.52}, "O4": {"Vzz_1e21_V_per_m2": 8.5, "asymmetry": 0.2, "Vzz_axis": "towards a neighbouring P", "isotope": "17O", "quadrupole_coupling_size_MHz": 5.26, "highest_NQR_line_MHz": 1.57}, "O5": {"Vzz_1e21_V_per_m2": 7.91, "asymmetry": 0.18, "Vzz_axis": "towards a neighbouring P", "isotope": "17O", "quadrupole_coupling_size_MHz": 4.89, "highest_NQR_line_MHz": 1.46}, "O6": {"Vzz_1e21_V_per_m2": 14.1, "asymmetry": 0.3, "Vzz_axis": "at 22° to its shortest bond (to P)", "isotope": "17O", "quadrupole_coupling_size_MHz": 8.72, "highest_NQR_line_MHz": 2.57}, "O7": {"Vzz_1e21_V_per_m2": 8.07, "asymmetry": 0.21, "Vzz_axis": "towards a neighbouring P", "isotope": "17O", "quadrupole_coupling_size_MHz": 4.99, "highest_NQR_line_MHz": 1.49}, "O8": {"Vzz_1e21_V_per_m2": 13.8, "asymmetry": 0.37, "Vzz_axis": "at 22° to its shortest bond (to P)", "isotope": "17O", "quadrupole_coupling_size_MHz": 8.55, "highest_NQR_line_MHz": 2.5}, "O9": {"Vzz_1e21_V_per_m2": 8.32, "asymmetry": 0.28, "Vzz_axis": "towards a neighbouring P", "isotope": "17O", "quadrupole_coupling_size_MHz": 5.15, "highest_NQR_line_MHz": 1.52}, "O10": {"Vzz_1e21_V_per_m2": 8.51, "asymmetry": 0.3, "Vzz_axis": "towards a neighbouring P", "isotope": "17O", "quadrupole_coupling_size_MHz": 5.27, "highest_NQR_line_MHz": 1.55}, "O11": {"Vzz_1e21_V_per_m2": 8.21, "asymmetry": 0.13, "Vzz_axis": "towards a neighbouring P", "isotope": "17O", "quadrupole_coupling_size_MHz": 5.08, "highest_NQR_line_MHz": 1.52}, "O12": {"Vzz_1e21_V_per_m2": 13.9, "asymmetry": 0.25, "Vzz_axis": "at 21° to its shortest bond (to P)", "isotope": "17O", "quadrupole_coupling_size_MHz": 8.63, "highest_NQR_line_MHz": 2.56}}}, "structure": {"cell": {"a": 7.207, "b": 7.958, "c": 17.441, "beta": 90.61}, "sites": [["Sr", "4e", 0.017, 0.159, 0.3259], ["Sr", "4e", 0.482, 0.6155, 0.1035], ["P", "4e", 0.1381, 0.1965, 0.54], ["P", "4e", 0.2287, 0.0154, 0.1427], ["P", "4e", 0.2584, 0.711, 0.9101], ["P", "4e", 0.3715, 0.5139, 0.3065], ["O", "4e", 0.0685, 0.0573, 0.1921], ["O", "4e", 0.077, 0.7437, 0.9587], ["O", "4e", 0.1759, 0.0546, 0.5939], ["O", "4e", 0.1894, 0.1782, 0.4579], ["O", "4e", 0.229, 0.5928, 0.8444], ["O", "4e", 0.2367, 0.1348, 0.0693], ["O", "4e", 0.2406, 0.6611, 0.6141], ["O", "4e", 0.2938, 0.6017, 0.3819], ["O", "4e", 0.3025, 0.5933, 0.2346], ["O", "4e", 0.3407, 0.1698, 0.818], ["O", "4e", 0.4119, 0.6613, 0.9638], ["O", "4e", 0.4129, 0.0638, 0.189]], "relaxed_in": "r²SCAN", "starting_structure": "a measured one from the Crystallography Open Database"}, "ground_state": {"method": "r²SCAN", "program": "dft", "energy_above_hull_meV_per_atom": 0, "magnetic_order": "none"}, "notes_on_the_results": {"notes": ["By Löwdin's projections, O12's p orbital along the axis of Vzz holds 1.48 electrons, and the two across it 1.81 each on average; O2's p orbital along the axis of Vzz holds 1.48 electrons, and the two across it 1.81 each on average; O6's p orbital along the axis of Vzz holds 1.47 electrons, and the two across it 1.81 each on average. These counts move charge from anions to cations, so they compare only between sites with like neighbours, and to about 0.03 electron. In our tests such counts followed large changes of a gradient, but not always those of about 10%."]}, "run_times": {"this_property": ["r²SCAN single point with electric field gradients (72 atoms, 40 k-points): 28 s on 16 vCPUs (AMD EPYC).", "r²SCAN single point (72 atoms, 40 k-points): 54 s on 16 vCPUs (AMD EPYC).", "Together these used 22 vCPU-minutes."]}}